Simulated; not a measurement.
{"formula": "TlAgRe2O8", "space_group": "C2/m", "property": "electric field gradients and quadrupole couplings", "method": {"name": "r²SCAN+rVV10", "program": "dft", "known_error": "In our tests on 74 crystals, 83 quadrupole couplings of various elements lay typically 10% from the measured ones, and within 25% four times in five, though small ones can be far off."}, "notes": ["The gradients are for atoms at rest. Vzz is the tensor's principal value of largest size. A coupling is the size of eQVzz/h, for the isotope's tabulated quadrupole moment Q (Stone, IAEA, INDC(NDS)-0833, 2021). A site's number counts its element's sites in the structure's order. The gradients are calculated with harder PAW data than usual, which can change the gradients at elements other than Re by about a tenth.", "Spin–orbit coupling is left out, which can move the gradients at and beside Tl and Re. In our tests it moved some heavy elements' by next to nothing, and Bi's in Bi₂Se₃ by over half.", "The remaining notes are on the crystal's structure and ground state.", "r²SCAN+rVV10 puts Cu's and Ag's filled d levels too high, so such a compound's gap is typically 0.8 to 1.5 eV too narrow, and can close."], "caution": "Some of these results are doubtful; see the notes after them.", "values": {"sites": {"Tl": {"Vzz_1e21_V_per_m2": -6.7, "asymmetry": 0.71}, "Ag": {"Vzz_1e21_V_per_m2": -7.61, "asymmetry": 0.43}, "Re": {"Vzz_1e21_V_per_m2": -8.23, "asymmetry": 0.25, "Vzz_axis": "along a", "isotope": "187Re", "quadrupole_coupling_size_MHz": 386, "highest_NQR_line_MHz": 114}, "O1": {"Vzz_1e21_V_per_m2": 3.07, "asymmetry": 0.24, "isotope": "17O", "quadrupole_coupling_size_MHz": 1.9, "highest_NQR_line_MHz": 0.564}, "O2": {"Vzz_1e21_V_per_m2": 1.91, "asymmetry": 0.43, "isotope": "17O", "quadrupole_coupling_size_MHz": 1.18, "highest_NQR_line_MHz": 0.343}, "O3": {"Vzz_1e21_V_per_m2": 2.28, "asymmetry": 0.97, "isotope": "17O", "quadrupole_coupling_size_MHz": 1.41, "highest_NQR_line_MHz": 0.374}}}, "structure": {"cell": {"a": 10.422, "b": 5.68, "c": 6.978, "beta": 112.49}, "sites": [["Tl", "2a", 0, 0, 0], ["Ag", "2d", 0, 0.5, 0.5], ["Re", "4i", 0.2189, 0, 0.6881], ["O", "4i", 0.1593, 0, 0.4198], ["O", "4i", 0.3985, 0, 0.788], ["O", "8j", 0.1546, 0.2464, 0.7685]], "relaxed_in": "r²SCAN+rVV10", "starting_structure": "a calculated one from the Alexandria database"}, "ground_state": {"method": "r²SCAN+rVV10", "program": "dft", "energy_above_hull_meV_per_atom": 44, "magnetic_order": "none"}, "notes_on_the_results": {"notes": ["By Löwdin's projections, Re's d orbitals hold 4.63 electrons, and dxy + dx²−y² − (dxz + dyz)/2 − dz² is −0.02, with z along the axis of Vzz. These counts move charge from anions to cations, so they compare only between sites with like neighbours, and to about 0.03 electron. A positive imbalance makes Vzz more positive, but uneven p orbitals, which aren't counted, often outweigh it.", "Where the asymmetry is near 1, Vzz's sign and axis say little.", "The remaining notes are on the crystal's structure and ground state.", "The crystal's relaxation moved far from the starting structure.", "The crystal's strongest bonds, judged by their lengths, formed layers before its relaxation, and now form a three-dimensional network."]}, "run_times": {"this_property": ["r²SCAN+rVV10 single point with electric field gradients (12 atoms, 245 k-points, 800 eV cutoff): 67 s on 16 vCPUs (Intel Xeon).", "r²SCAN+rVV10 single point (12 atoms, 245 k-points): 14 s on 16 vCPUs (Intel Xeon).", "Together these used 22 vCPU-minutes."]}}